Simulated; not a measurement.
{"formula": "NaLaTc2O8", "space_group": "I-4", "property": "electric field gradients and quadrupole couplings", "method": {"name": "r²SCAN", "program": "dft", "known_error": "In our tests on 74 crystals, none a known magnet or with a U, 83 quadrupole couplings lay typically 10% from the measured ones, but small ones can be far off, and in four salts with nearly degenerate d orbitals Fe's Mössbauer splittings were mostly 1.6 to 3 times too large."}, "notes": ["The gradients are for atoms at rest. Vzz is the tensor's principal value of largest size. A coupling is the size of eQVzz/h, for the isotope's tabulated quadrupole moment Q (Stone, IAEA, INDC(NDS)-0833, 2021). A site's number counts its element's sites in the structure's order.", "The gradients are those of the magnetic state, whose order, uneven filling of the orbitals or slight distortion can give a site a gradient or an asymmetry that the structure's symmetry forbids. Where it makes a site's atoms differ, the largest is given. An NQR line leaves out the hyperfine field of that order, which would split it.", "The remaining notes are on the crystal's structure and ground state.", "r²SCAN can choose the wrong magnetic order, or give one to a crystal that really has none."], "caution": "Some of these results are doubtful; see the notes after them.", "structure": {"cell": {"a": 5.336, "c": 11.627}, "sites": [["Na", "2a", 0, 0, 0], ["La", "2c", 0, 0.5, 0.25], ["Tc", "2b", 0, 0, 0.5], ["Tc", "2d", 0, 0.5, 0.75], ["O", "8g", 0.1441, 0.2425, 0.4198], ["O", "8g", 0.147, 0.7452, 0.8271]], "relaxed_in": "r²SCAN", "starting_structure": "a calculated one from the Alexandria database"}, "values": {"sites": {"Na": {"Vzz_1e21_V_per_m2": 0.021, "asymmetry": 0.0, "Vzz_axis": "along c", "isotope": "23Na", "quadrupole_coupling_size_MHz": 0.053, "highest_NQR_line_MHz": 0.026}, "La": {"Vzz_1e21_V_per_m2": -3.27, "asymmetry": 0.0, "isotope": "139La", "quadrupole_coupling_size_MHz": 16.3, "highest_NQR_line_MHz": 3.49}, "Tc1": {"Vzz_1e21_V_per_m2": -8.71, "asymmetry": 0.0, "isotope": "99Tc", "quadrupole_coupling_size_MHz": 27.2, "highest_NQR_line_MHz": 4.53}, "Tc2": {"Vzz_1e21_V_per_m2": -5.43, "asymmetry": 0.0, "isotope": "99Tc", "quadrupole_coupling_size_MHz": 16.9, "highest_NQR_line_MHz": 2.82}, "O1": {"Vzz_1e21_V_per_m2": 5.77, "asymmetry": 0.8, "isotope": "17O", "quadrupole_coupling_size_MHz": 3.57, "highest_NQR_line_MHz": 0.976}, "O2": {"Vzz_1e21_V_per_m2": 5.76, "asymmetry": 0.92, "isotope": "17O", "quadrupole_coupling_size_MHz": 3.57, "highest_NQR_line_MHz": 0.956}}}, "ground_state": {"method": "r²SCAN", "program": "dft", "energy_above_hull_meV_per_atom": 46, "magnetic_order": "ferrimagnetic"}, "notes_on_the_results": {"notes": ["Where the asymmetry is near 1, Vzz's sign and axis say little.", "The remaining notes are on the crystal's structure and ground state.", "Its opposed Tc moments are equal, as in an antiferromagnet, and it counts as ferrimagnetic only because no symmetry relates their sites.", "Without a U, the gap in r²SCAN of a compound with moments on an open d shell can be several times too narrow."]}, "run_times": {"this_property": ["r²SCAN single point with electric field gradients (12 atoms, 600 k-points, spin-polarised): 12 s on 16 vCPUs (AMD EPYC)."]}}